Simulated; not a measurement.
{"formula": "Na4CeO4", "space_group": "C2/m", "property": "electric field gradients and quadrupole couplings", "method": {"name": "r²SCAN", "program": "dft", "known_error": "In our tests on 74 crystals, 83 quadrupole couplings of various elements lay typically 10% from the measured ones, and within 25% four times in five, though small ones can be far off."}, "notes": ["The gradients are for atoms at rest. Vzz is the tensor's principal value of largest size. A coupling is the size of eQVzz/h, for the isotope's tabulated quadrupole moment Q (Stone, IAEA, INDC(NDS)-0833, 2021). A site's number counts its element's sites in the structure's order.", "Spin–orbit coupling is left out, which can move the gradients at and beside Ce. In our tests it moved some heavy elements' by next to nothing, and Bi's in Bi₂Se₃ by over half.", "The remaining notes are on the crystal's structure and ground state.", "The gap in r²SCAN is typically 20 to 30% too narrow, by our tests."], "caution": "Some of these results are doubtful; see the notes after them.", "structure": {"cell": {"a": 11.368, "b": 3.52, "c": 8.16, "beta": 121.89}, "sites": [["Na", "4i", 0.2049, 0, 0.8192], ["Na", "4i", 0.3653, 0, 0.6024], ["Ce", "2a", 0, 0, 0], ["O", "4i", 0.1996, 0, 0.2775], ["O", "4i", 0.4247, 0, 0.109]], "relaxed_in": "r²SCAN", "starting_structure": "a calculated one from the Alexandria database"}, "values": {"sites": {"Na1": {"Vzz_1e21_V_per_m2": 1.25, "asymmetry": 0.34, "Vzz_axis": "at 22° to its shortest bond (to O)", "isotope": "23Na", "quadrupole_coupling_size_MHz": 3.14, "highest_NQR_line_MHz": 1.6}, "Na2": {"Vzz_1e21_V_per_m2": -1.94, "asymmetry": 0.53, "Vzz_axis": "towards a neighbouring O", "isotope": "23Na", "quadrupole_coupling_size_MHz": 4.87, "highest_NQR_line_MHz": 2.55}, "Ce": {"Vzz_1e21_V_per_m2": 15.3, "asymmetry": 0.18}, "O1": {"Vzz_1e21_V_per_m2": 1.04, "asymmetry": 0.7, "isotope": "17O", "quadrupole_coupling_size_MHz": 0.645, "highest_NQR_line_MHz": 0.179}, "O2": {"Vzz_1e21_V_per_m2": -1.24, "asymmetry": 0.82, "isotope": "17O", "quadrupole_coupling_size_MHz": 0.765, "highest_NQR_line_MHz": 0.208}}}, "ground_state": {"method": "r²SCAN", "program": "dft", "energy_above_hull_meV_per_atom": 10, "magnetic_order": "none"}, "notes_on_the_results": {"notes": ["Where the asymmetry is near 1, Vzz's sign and axis say little."]}, "run_times": {"this_property": ["r²SCAN single point with electric field gradients (9 atoms, 288 k-points): 40 s on 4 vCPUs (Intel Xeon)."]}}